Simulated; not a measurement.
{"formula": "NiIn2PuO8", "space_group": "C2/m", "property": "effective masses", "method": {"name": "r²SCAN+U without spin–orbit coupling or phonons, as the bare bands' conductivity masses, averaged over each edge's carriers at 300 K", "program": "The DFT code and BoltzTraP2 26.3.1"}, "notes": ["A carrier's mass is the harmonic mean over directions.", "The distance to the next band is the least at one k-point, among the states within 0.1 eV of the edge.", "The moments are held in their order, which a real crystal may have lost at 300 K. Another order, even of nearly the same energy, can halve or double a heavy mass.", "These masses can depend strongly on the U, and with the same U two codes differed by a quarter in one of our tests. Real carriers in such a crystal may hop as small polarons, which are left out.", "In reality an actinide's 5f bands are much changed by spin–orbit coupling and by correlation, which are left out, so the figures for any edge that is made of them are only a rough guide.", "The remaining notes are on the crystal's structure and ground state.", "A partly filled 5f shell has several states in r²SCAN, and a calculation can end in one that is up to 0.1 eV per atom above the lowest, with another gap and another ranking of the magnetic orders.", "r²SCAN puts the filled 5f levels of plutonium too high and the empty ones too low, so the real gap may be much wider than r²SCAN's, as it was by 1.5 to 2 eV in our tests of three dioxides.", "r²SCAN+U can choose the wrong magnetic order, or give one to a crystal that really has none."], "caution": "Some of these results are doubtful; see the notes after them.", "structure": {"cell": {"a": 7.098, "b": 6.615, "c": 6.462, "beta": 95.31}, "sites": [["Ni", "2a", 0, 0, 0], ["In", "4i", 0.4706, 0, 0.2332], ["Pu", "2c", 0, 0, 0.5], ["O", "4g", 0, 0.2863, 0], ["O", "4h", 0, 0.3039, 0.5], ["O", "4i", 0.1684, 0, 0.2412], ["O", "4i", 0.1945, 0, 0.7148]], "relaxed_in": "r²SCAN+U (U = 2.4 eV on Ni)", "starting_structure": "a calculated one from the Alexandria database"}, "values": {"electron_mass_mₑ": 1.5, "electron_masses_by_direction_mₑ": {"along b": 0.62, "at 3° from the normal to the ab plane": 3.7, "at 3° from a": 9.2}, "electron_density_of_states_mass_mₑ": 2.3, "effective_density_of_conduction_states_at_300_K_per_cm3": 9e+19, "distance_to_the_next_conduction_band_of_its_spin_eV": 0.42, "hole_mass_mₑ": 4.1, "hole_masses_by_direction_mₑ": {"along b": 1.9, "at 2° from the normal to the bc plane": 5.9, "at 2° from c": 32}, "hole_density_of_states_mass_mₑ": 5.8, "effective_density_of_valence_states_at_300_K_per_cm3": 3.5e+20, "distance_to_the_next_valence_band_of_its_spin_eV": 0.01}, "ground_state": {"method": "r²SCAN+U", "program": "dft", "energy_above_hull_meV_per_atom": 120, "magnetic_order": "antiferromagnetic"}, "notes_on_the_results": {"notes": ["The gap of these bands, 0.44 eV, is well under HSE06's, 1.76, so their edges may be other states than the real ones, or have other shapes.", "The real crystal may be a metal, without these band edges.", "The magnetic cell is twice as large as the crystal's primitive cell. That folds the bands, so the next band can be the same one, brought from another wavevector.", "The remaining notes are on the crystal's structure and ground state.", "The ground state's moments on plutonium are the spins alone, without the orbital moments that spin–orbit coupling brings. The real moments on plutonium, and their order, may be quite different, or they may vanish."], "on_the_method": {"known_error": "We have no test on magnets or on bands as narrow as its holes', whose masses depend strongly on the functional and the U, and whose real carriers often hop as small polarons."}}, "run_times": {"this_property": ["r²SCAN+U single point with band energies, 5 runs (24 atoms, 128 k-points, spin-polarised): from 56 s (bands at 284 k-points) to 3.2 min (bands at 320 k-points) on 16 vCPUs, summing to 11 min.", "BoltzTraP2, band interpolation and Boltzmann transport (24 atoms, 10 bands, 563 irreducible k-points): 7 s on 4 vCPUs (AMD EPYC).", "Together these used 2.8 vCPU-hours."]}}